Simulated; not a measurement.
{"title": "CF₄ breaking its C–F bond, on bare amorphous HfO₂", "sort": "an etchant's dissociation", "process": "chemical etching, by neutral molecules or atoms in a vacuum, with no ions, light or solvent", "equation": "the surface + CF₄(g) → CF₃ (on 1 O) + F (on 1 Hf)", "notation": "A star marks an atom that is bound to the rest of the solid, a dot a dangling bond, and (g) one molecule or atom in the gas.", "surface": "bare amorphous HfO₂.", "molecules": ["CF₄, carbon tetrafluoride"], "series": [{"series": "A molecule breaks one of its bonds on a bare surface (the surface: bare amorphous HfO₂)", "what_changes": "the etchant", "here": "CF₄"}, {"series": "A molecule breaks one of its bonds on a bare surface (the etchant: CF₄)", "what_changes": "the surface and its site", "here": "bare amorphous HfO₂"}], "method": {"slab": "The slab was cut from a glass that the learned potential PET-MAD-S 1.6 quenched from the melt, and that r²SCAN+rVV10 relaxed to zero stress. Its lower part is held, and carries three split water molecules. That potential placed the water, and annealed the slab, and r²SCAN+rVV10 then chose among several forms. For this record DFT relaxed all but the 49 held atoms of the slab's 93 (Hf₂₈H₆O₅₉), in a periodic cell of 11.05 by 10.82 Å at 92° (1.19 nm²) that is 27.5 Å high.", "dft": "Plane-wave PAW DFT, with a cutoff of 570 eV (around which the plane waves fade out), the Γ point alone, Gaussian smearing of 0.01 eV and a dipole correction. Each gas is one molecule in a box, at the same cutoff. Structures were converged on r²SCAN+rVV10's own forces, to 0.03 eV/Å unless a doubt says otherwise, by our optimiser, in which a learned potential only chooses the next point. Each energy is then a single point with a search for lower electronic states, magnetic ones included. The values in HSE06-D3(BJ), rev-vdW-DF2, RPBE and ωB97M-V are such single points on r²SCAN+rVV10's structures, and not those methods' own minima or saddles. RPBE has no dispersion term, so can put a state that dispersion binds, as it does a large adsorbed molecule, far too high.", "search": "Paths were searched with the potential PET-MAD (PET-MAD-S 1.6, learned from r²SCAN without spin), with D3(BJ) added. From 16 choices of reacting atoms it relaxed 112 poses with the bonds half made, tried to climb from 16 of them to saddles, and drove the bonds from 10 other starts, and found 9 paths, repeats included. 3 of the lowest paths were then tried in DFT. The record gives one that runs downhill from the gas if there is one, and otherwise the lowest, preferring those without side reactions. Each saddle has a negative curvature in DFT, and was followed down on both sides. A lower path, or another reaction altogether, may exist. Any barrier between the gas and the path's start wasn't searched for in DFT. Beside those counts, a second search from 40 new starts, with another learned potential, offered DFT no further path. The lowest product was sought from poses of the whole gas, and then by 646 relaxations in another learned potential, with the fragments set down at random sites or as in like cases' products. DFT relaxed 7 of the forms that those searches gave. The times that are listed leave out those searches' runs on the potentials.", "zero_point_terms": "They are harmonic, from the vibrations of 13 atoms at and around the reacting bonds, with all the others held.", "warnings": "The optimiser's points go through the program's interface for dynamics, which can warn of a trajectory's energy whenever the search jumps to an unrelated structure. A real change of electronic state at a given structure shows against its single point, and is then listed as a doubt."}, "known_errors": ["This sort of step hasn't been checked against measurements. Where 17 saddles from the same search were set against experiments, mostly for small molecules on silicon and metals, r²SCAN+rVV10's energy from the gas was off by 0.38 eV on average (70% of their mean size), and too low in 16.", "In a random 44 steps with a whole barrier, a harder search from another seed moved that by a mean 0.04 eV (3%), and lowered no highest saddle by over 0.05 eV, but in two it found only a barrier 0.3 or 0.5 eV (5 or 48%) higher. Of eight with a partial or stray path, it lowered one by 1.05 eV (75% of those barriers' mean). Of 11 with no barrier, it gave a saddle in one. ", "Energies are electronic ones, extrapolated to no smearing, with no zero-point, thermal or entropy terms and no spin–orbit coupling. They hold for this slab and coverage, and the slab's size wasn't varied for this case.", "The usual search tries only some starts, at nearby pairs of sites, so for a dissociation it can miss a much easier route, such as an attack from another side or by a farther atom."], "doubts": ["This is one patch of 1.2 nm² of one glass, whose sites differ from each other and from other patches'."], "reacting_bonds": {"mechanism_searched": "One C–F bond parts. The halves were drawn towards open atoms of the surface, but are free to end anywhere, or to part further.", "site_and_mechanism": "with F drawn to Hf and C to O", "bonds_to_break": ["F95–C94"], "pairs_that_the_search_drew_together": ["Hf84–F95", "O83–C94"]}, "outcome": "One saddle was found on the path. The lowest product found with no other bond of the gas parted is another form of CF₃ (on 1 O) + F (on 1 Hf). At another site the product's fragments didn't hold, but parted further as DFT relaxed them, for a reaction energy of -3.27 eV in r²SCAN+rVV10.", "values": [{"quantity": "barrier", "definition": "The energy of the saddle less that of the adsorbed complex. The path itself starts 0.04 eV above the latter, and no barrier between those two was calculated.", "eV": {"r²SCAN+rVV10": 1.66, "HSE06-D3(BJ)": 1.92, "rev-vdW-DF2": 1.51, "RPBE": 1.63, "ωB97M-V": 1.87}, "agreement": "The slab's 4 methods with dispersion span 0.41 eV, or 25% of r²SCAN+rVV10's value.", "zero_point_term_to_add_eV": {"r²SCAN+rVV10": -0.03}}, {"quantity": "saddle's energy from the gas", "definition": "The energy of the saddle less that of the reactants apart. It's negative where the saddle lies below the gas's level.", "eV": {"r²SCAN+rVV10": 1.16, "HSE06-D3(BJ)": 1.58, "rev-vdW-DF2": 1.21, "RPBE": 1.9, "ωB97M-V": 1.39}, "agreement": "The slab's 4 methods with dispersion agree on the sign, and span 0.42 eV, or 36% of r²SCAN+rVV10's value. RPBE, without dispersion, has the same sign as r²SCAN+rVV10.", "zero_point_term_to_add_eV": {"r²SCAN+rVV10": -0.01}}, {"quantity": "reverse barrier", "definition": "The energy of the saddle less that of the path's end.", "eV": {"r²SCAN+rVV10": 3.34, "HSE06-D3(BJ)": 3.6, "rev-vdW-DF2": 3.07, "RPBE": 2.92, "ωB97M-V": 3.54}, "agreement": "The slab's 4 methods with dispersion span 0.53 eV, or 16% of r²SCAN+rVV10's value.", "zero_point_term_to_add_eV": {"r²SCAN+rVV10": -0.04}}, {"quantity": "largest rise", "definition": "Each method's own largest rise from one state to a later one, between the reactants and the products, among the states that it calculated. In r²SCAN+rVV10 it's from the adsorbed complex to the saddle.", "eV": {"r²SCAN+rVV10": 1.66, "HSE06-D3(BJ)": 1.92, "rev-vdW-DF2": 1.51, "RPBE": 1.9, "ωB97M-V": 1.87}, "agreement": "The slab's 4 methods with dispersion span 0.41 eV, or 25% of r²SCAN+rVV10's value.", "zero_point_term_to_add_eV": {"r²SCAN+rVV10": -0.03}}, {"quantity": "adsorption energy", "definition": "The energy of the adsorbed complex less that of the reactants apart. It's negative where the gas binds, before it reacts. Only places near the reacting sites were searched.", "eV": {"r²SCAN+rVV10": -0.5, "HSE06-D3(BJ)": -0.34, "rev-vdW-DF2": -0.3, "RPBE": 0.27, "ωB97M-V": -0.48}, "agreement": "The slab's 4 methods with dispersion agree on the sign, and span 0.20 eV, or 40% of r²SCAN+rVV10's value. RPBE, without dispersion, has the opposite sign to r²SCAN+rVV10.", "zero_point_term_to_add_eV": {"r²SCAN+rVV10": 0.02}}, {"quantity": "reaction energy", "definition": "The energy of the path's end less that of the reactants apart. It's negative where the step releases energy. The product is the minimum in which this path ends, and may not be the lowest.", "eV": {"r²SCAN+rVV10": -2.18, "HSE06-D3(BJ)": -2.02, "rev-vdW-DF2": -1.87, "RPBE": -1.02, "ωB97M-V": -2.15}, "agreement": "The slab's 4 methods with dispersion agree on the sign, and span 0.31 eV, or 14% of r²SCAN+rVV10's value. RPBE, without dispersion, has the same sign as r²SCAN+rVV10.", "zero_point_term_to_add_eV": {"r²SCAN+rVV10": 0.03}}, {"quantity": "reaction energy to the lowest product found", "definition": "The energy of the same bond's splitting, to the lowest product of a separate search over sites and conformers, which a learned potential proposed and DFT relaxed. No path to that product was calculated. This case's series take this value. In it C94 is bonded to F98, O82, F97 and F96; F95 is bonded to Hf84.", "eV": {"r²SCAN+rVV10": -2.98, "HSE06-D3(BJ)": -2.88, "rev-vdW-DF2": -2.66, "RPBE": -1.9, "ωB97M-V": -3.03}, "agreement": "The slab's 4 methods with dispersion agree on the sign, and span 0.37 eV, or 12% of r²SCAN+rVV10's value. RPBE, without dispersion, has the same sign as r²SCAN+rVV10."}], "rate_constants": {"about": "log₁₀ of rates in s⁻¹ over one saddle at one site, by harmonic transition-state theory. Each takes its method's energies, and r²SCAN+rVV10's quantum vibrations of the atoms that the zero-point terms cover, with those under 50 cm⁻¹ raised to that. The spread is that of the methods with dispersion. It isn't the whole error, since tunnelling, other paths, anharmonic motion and the other atoms' entropy are left out. None is given where a barrier is too low for the theory, or from a molecule that the method binds by under 3kT. They haven't been checked against measurements, and aren't rates of growth or etching.", "tables": [{"of": "From the gas over the saddle. It's for a free site and an ideal gas at 1 Torr, and holds while adsorbed molecules mostly desorb again. None is given where they would mostly fill the site.", "rates": [{"celsius": 25, "log10_per_second": {"r²SCAN+rVV10": -18.3, "HSE06-D3(BJ)": -25.4, "rev-vdW-DF2": -19.1, "RPBE": -30.8, "ωB97M-V": -22.2}, "spread_in_decades": 7.1}, {"celsius": 250, "log10_per_second": {"r²SCAN+rVV10": -9.5, "HSE06-D3(BJ)": -13.6, "rev-vdW-DF2": -10.0, "RPBE": -16.6, "ωB97M-V": -11.7}, "spread_in_decades": 4.1}, {"celsius": 600, "log10_per_second": {"r²SCAN+rVV10": -4.6, "HSE06-D3(BJ)": -7.1, "rev-vdW-DF2": -4.9, "RPBE": -8.9, "ωB97M-V": -6.0}, "spread_in_decades": 2.5}]}, {"of": "From the adsorbed complex over the saddle. The molecule can desorb instead, so this doesn't rank gases by how readily they react.", "rates": [{"celsius": 25, "log10_per_second": {"r²SCAN+rVV10": -15.5, "HSE06-D3(BJ)": -20.0, "rev-vdW-DF2": -13.0, "RPBE": null, "ωB97M-V": -19.0}, "spread_in_decades": 7.0}, {"celsius": 250, "log10_per_second": {"r²SCAN+rVV10": -3.6, "HSE06-D3(BJ)": -6.2, "rev-vdW-DF2": -2.2, "RPBE": null, "ωB97M-V": -5.6}, "spread_in_decades": 4.0}, {"celsius": 600, "log10_per_second": {"r²SCAN+rVV10": 2.8, "HSE06-D3(BJ)": 1.2, "rev-vdW-DF2": 3.6, "RPBE": null, "ωB97M-V": 1.6}, "spread_in_decades": 2.4}]}, {"of": "Backwards from the path's end over the saddle.", "rates": [{"celsius": 25, "log10_per_second": {"r²SCAN+rVV10": -43.2, "HSE06-D3(BJ)": -47.6, "rev-vdW-DF2": -38.6, "RPBE": -36.0, "ωB97M-V": -46.5}, "spread_in_decades": 9.0}, {"celsius": 250, "log10_per_second": {"r²SCAN+rVV10": -19.0, "HSE06-D3(BJ)": -21.5, "rev-vdW-DF2": -16.4, "RPBE": -14.9, "ωB97M-V": -20.9}, "spread_in_decades": 5.1}, {"celsius": 600, "log10_per_second": {"r²SCAN+rVV10": -6.1, "HSE06-D3(BJ)": -7.6, "rev-vdW-DF2": -4.6, "RPBE": -3.7, "ωB97M-V": -7.2}, "spread_in_decades": 3.0}]}]}, "states": {"about": "All of these are r²SCAN+rVV10's, unless a key names another method. An atom's number is its place in the cell, and a bonded neighbour is any atom within about 1.3 times the sum of the covalent radii, which at a saddle can be a mere contact. Energies count from the surface before the step, with any arriving gas far away. An imaginary wavenumber is from DFT's curvature along a direction that the optimiser's model gave, so its size is a lower limit. Stiff vibrations are the harmonic ones above 1300 cm⁻¹, of the atoms around the reacting bonds alone. A slab's gap and edges are those of the whole thin slab at its k-points, surface states and underside included, so they aren't the material's own. Where a molecule has no bound empty level, its LUMO is a state of its box. The dipole is the whole cell's, and is positive where its positive end is on top.", "in_order": [{"state": "the surface before the step", "is": "a minimum", "bonded_neighbours_Å": {"O83": "Hf84 2.01, Hf69 2.13, Hf64 2.43", "Hf84": "O68 2.01, O83 2.01, O54 2.02, O81 2.06, O78 2.22"}, "bader_charges_e": {"O83": -1.32, "Hf84": 2.67}, "gap_eV": {"r²SCAN+rVV10": 4.29, "HSE06-D3(BJ)": 5.35}, "band_edges_from_the_vacuum_eV": {"r²SCAN+rVV10": {"highest_filled": -7.09, "lowest_empty": -2.8}, "HSE06-D3(BJ)": {"highest_filled": -7.79, "lowest_empty": -2.43}}, "dipole_e_Å": -0.37}, {"state": "the arriving gas", "is": "a molecule of CF₄", "lengths_Å": {"F95–C94": 1.32}, "bonded_neighbours_Å": {"C94": "F96 1.32, F95 1.32, F98 1.32, F97 1.32", "F95": "C94 1.32"}, "bader_charges_e": {"C94": 2.66, "F95": -0.66}, "homo_lumo_gap_eV": {"r²SCAN+rVV10": 10.81, "HSE06-D3(BJ)": 11.9}}, {"state": "the adsorbed complex", "is": "a minimum off the path, the lowest that was found with the gas whole, which may lie at another site", "energy_eV": -0.5, "lengths_Å": {"F95–C94": 1.31, "F98–Hf84": 2.44, "C94–Hf84": 3.57}, "bonded_neighbours_Å": {"Hf84": "O68 2.00, O83 2.04, O54 2.05, O81 2.07, O78 2.21, F98 2.44", "C94": "F97 1.31, F95 1.31, F96 1.31, F98 1.38", "F95": "C94 1.31", "F98": "C94 1.38, Hf84 2.44"}, "bader_charges_e": {"Hf84": 2.7, "C94": 2.66, "F95": -0.68, "F98": -0.68, "sum over the atoms from the gas": -0.02}, "gap_eV": {"r²SCAN+rVV10": 4.37, "HSE06-D3(BJ)": 5.46}, "dipole_e_Å": -0.17, "other_bonds_since_the_reactants": "Hf84–F98 formed"}, {"state": "the path's start", "is": "a minimum", "energy_eV": -0.46, "lengths_Å": {"F95–C94": 1.39, "Hf84–F95": 2.4, "O83–C94": 3.11}}, {"state": "the saddle", "is": "a saddle", "energy_eV": 1.16, "lengths_Å": {"F95–C94": 2.04, "Hf84–F95": 2.02, "O83–C94": 2.39}, "imaginary_wavenumber_per_cm": 270, "stiff_vibrations_per_cm": [1410, 1444], "bonded_neighbours_Å": {"O83": "Hf69 2.10, Hf84 2.16, Hf64 2.35", "Hf84": "O68 2.02, O81 2.04, O54 2.14, O83 2.16, O78 2.21, F95 2.02", "C94": "F96 1.27, F98 1.27, F97 1.27", "F95": "Hf84 2.02"}, "bader_charges_e": {"O83": -1.29, "Hf84": 2.74, "C94": 2.55, "F95": -0.67, "sum over the atoms from the gas": -0.04}, "gap_eV": {"r²SCAN+rVV10": 1.54, "HSE06-D3(BJ)": 2.54}, "dipole_e_Å": 0.18}, {"state": "the path's end", "is": "a minimum", "energy_eV": -2.18, "lengths_Å": {"F95–C94": 2.89, "Hf84–F95": 1.89, "O83–C94": 1.34}, "bonded_neighbours_Å": {"O83": "C94 1.34, Hf69 2.22, Hf84 2.36", "Hf84": "F95 1.89, O81 1.98, O68 2.03, O78 2.17, O54 2.30, O83 2.36", "C94": "F96 1.32, F98 1.34, F97 1.37, O83 1.34", "F95": "Hf84 1.89"}, "bader_charges_e": {"O83": -1.31, "Hf84": 2.73, "C94": 2.52, "F95": -0.69, "sum over the atoms from the gas": -0.18}, "gap_eV": {"r²SCAN+rVV10": 4.37, "HSE06-D3(BJ)": 5.48}, "dipole_e_Å": -0.68}]}, "structures": {"about": "Positions in Å of the reacting groups and the atoms that hold them, with the vacuum along +z. The minima and saddles are r²SCAN+rVV10's. The slab is periodic in its plane, so two bonded atoms may be printed a cell apart.", "the path's start": "O54 0.50 6.81 13.91; Hf64 2.32 10.18 14.91; O68 3.06 8.13 14.27; Hf69 -0.81 8.58 14.80; O78 0.87 4.96 15.84; O81 3.36 5.28 15.46; O83 0.98 8.49 15.91; Hf84 1.98 6.81 15.32; C94 1.85 7.45 18.71; F95 2.58 6.95 17.64; F96 1.97 8.74 18.74; F97 0.60 7.08 18.54; F98 2.35 6.89 19.79", "the saddle": "O54 0.47 6.84 13.95; Hf64 2.32 10.16 14.86; O68 3.04 8.13 14.27; Hf69 -0.83 8.56 14.78; O78 0.89 4.95 15.84; O81 3.39 5.24 15.40; O83 0.94 8.56 15.90; Hf84 2.05 6.78 15.40; C94 1.30 8.62 18.27; F95 2.49 7.26 17.31; F96 0.86 9.78 18.02; F97 0.41 7.72 18.43; F98 2.26 8.63 19.10", "the path's end": "O54 0.43 6.89 13.98; Hf64 2.41 10.25 14.77; O68 2.94 8.18 14.30; Hf69 -0.95 8.54 14.72; O78 0.94 4.95 15.83; O81 3.44 5.19 15.22; O83 0.72 8.41 16.17; Hf84 2.18 6.69 15.46; C94 0.33 8.43 17.46; F95 2.92 7.17 17.14; F96 1.02 9.27 18.21; F97 -0.98 8.82 17.53; F98 0.38 7.21 18.02"}, "run_times": ["search for the step's paths with the learned potential PET-MAD and D3(BJ) (98 atoms): 2,566 s on 16 vCPUs (Intel Xeon).", "starts for a second search with the learned potential PET-MAD and D3(BJ) (98 atoms): 425 s on 8 vCPUs (AMD EPYC).", "searches for saddles and their ends with a learned potential, and not DFT (98 atoms): 149 s on one shared H100.", "r²SCAN+rVV10 relaxation, with the learned potential PET-MAD choosing the steps, 11 runs (93 to 98 atoms): 53 to 210 s each on 16 vCPUs (AMD EPYC, AMD EPYC 9755, Intel Xeon, Intel Xeon 6975P-C).", "r²SCAN+rVV10 single point, with a search for lower electronic states, 14 runs (93 to 98 atoms): 117 to 379 s each on 16 vCPUs (AMD EPYC, AMD EPYC 9755, Intel Xeon, Intel Xeon 6975P-C, Intel Xeon Platinum 8488C).", "r²SCAN+rVV10 relaxation of a molecule in the DFT code, with the learned potential PET-MAD choosing the steps (5 atoms): 15 s on 8 vCPUs (AMD EPYC).", "r²SCAN+rVV10 single point of a molecule in the DFT code, with a search for lower electronic states (5 atoms): 16 s on 8 vCPUs (AMD EPYC).", "r²SCAN+rVV10 search for saddles and their ends in the DFT code, with the learned potential PET-MAD choosing the steps (98 atoms): 706 s on 16 vCPUs (AMD EPYC).", "rev-vdW-DF2 single point, with a search for lower electronic states, 2 runs (93 to 98 atoms): 100 to 146 s each on 16 vCPUs (Intel Xeon, Intel Xeon 6975P-C).", "RPBE single point, with a search for lower electronic states, 2 runs (93 to 98 atoms): 48 to 64 s each on 16 vCPUs (AMD EPYC, Intel Xeon 6975P-C).", "HSE06-D3(BJ) single point, with a search for lower electronic states (98 atoms): 26 s on one H100.", "ωB97M-V single point, with a search for lower electronic states (98 atoms): 47 s on one H100.", "rev-vdW-DF2 single point of a molecule in the DFT code, with a search for lower electronic states (5 atoms): 10 s on 8 vCPUs (AMD EPYC).", "RPBE single point of a molecule in the DFT code, with a search for lower electronic states (5 atoms): 5 s on 8 vCPUs (AMD EPYC).", "HSE06-D3(BJ) single point of a molecule in the DFT code, with a search for lower electronic states (5 atoms): 13 s on 8 vCPUs (AMD EPYC).", "ωB97M-V single point of a molecule in the DFT code, with a search for lower electronic states (5 atoms): 56 s on 8 vCPUs (AMD EPYC).", "HSE06-D3(BJ) single point, with a search for lower electronic states (93 atoms): 1,433 s on 16 vCPUs (Intel Xeon).", "ωB97M-V single point, with a search for lower electronic states (93 atoms): 1,621 s on 16 vCPUs (AMD EPYC).", "rev-vdW-DF2 single points on 3 structures in the DFT code, with a search for lower electronic states (98 atoms): 198 s on 16 vCPUs (AMD EPYC).", "RPBE single points on 3 structures in the DFT code, with a search for lower electronic states (98 atoms): 233 s on 16 vCPUs (AMD EPYC 9755).", "HSE06-D3(BJ) single points on 3 structures in the DFT code, with a search for lower electronic states (98 atoms): 2,667 s on 16 vCPUs (Intel Xeon).", "ωB97M-V single points on 3 structures in the DFT code, with a search for lower electronic states (98 atoms): 7,328 s on 16 vCPUs (Intel Xeon 6975P-C).", "r²SCAN+rVV10 force constants by finite differences in the DFT code, 4 runs (93 to 98 atoms): 893 to 2,491 s each on 16 vCPUs (AMD EPYC 9755, Intel Xeon).", "r²SCAN+rVV10 force constants by finite differences in the DFT code (5 atoms): 65 s on 8 vCPUs (AMD EPYC)."]}